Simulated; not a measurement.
{"formula": "CdInPS", "space_group": "R3m", "property": "core-level binding energy in X-ray photoemission", "of": {"line": "In 3d5/2"}, "method": {"name": "HSE06 without the valence electrons' spin–orbit coupling, with a core electron taken out of one atom in a supercell of 48 atoms, and the valence electrons relaxed (ΔSCF)", "program": "dft", "known_error": "In our tests without moments, this calculation in HSE06 put 15 measured lines of elements past Ti too low by 0.4 to 2.8 eV, so only differences between one element's crystals should be set against measurements."}, "notes": ["The hole leaves the supercell charged. The DFT code adds 0.26 eV for its periodic images, with the electrons' permittivity of 7.1 to 7.5 that it gives in r²SCAN.", "Counted from the valence band's top, an energy tells as much of that top as of the atom's charge, and a spectrum that is counted from the Fermi level would lie higher.", "The energies are the calculation's own, with no measured line to set their scale. In the supercell, the DFT code's search for a lower state of the electrons was off. Satellites, vibrations and surfaces are left out.", "The remaining notes are on the crystal's structure and ground state.", "The gap in r²SCAN+rVV10 is typically 20 to 30% too narrow, by our tests."], "values": {"binding_energy_from_the_valence_band_top_eV": 440.99, "counted_from": "the valence band's top"}, "structure": {"cell": {"a": 4.148, "c": 20.371}, "sites": [["Cd", "3a", 0, 0, 0], ["In", "3a", 0, 0, 0.4966], ["P", "3a", 0, 0, 0.1242], ["S", "3a", 0, 0, 0.6208]], "relaxed_in": "r²SCAN+rVV10", "starting_structure": "a calculated one, made by putting other elements into a structure from the Materials Project or the Crystallography Open Database and relaxing it with the learned potential PET-OMat"}, "ground_state": {"method": "r²SCAN+rVV10", "program": "dft", "energy_above_hull_meV_per_atom": 12, "magnetic_order": "none"}, "notes_on_the_results": {"notes": ["The same calculation in plain r²SCAN gives 443.61 eV. Part of that difference is the core's own, and alike in all of the element's crystals."]}, "run_times": {"this_property": ["HSE06 single point (4 atoms, 96 k-points): 18 s on 16 vCPUs (AMD EPYC).", "r²SCAN DFPT permittivity and Born charges with their ground state (4 atoms, 392 k-points, 1,323-point k-mesh for the density and further k-points of its own for the field's response): 31 s on 16 vCPUs (AMD EPYC).", "pydefect, image-charge correction: 2 s on 4 vCPUs (AMD EPYC).", "HSE06 ΔSCF core-level binding energy from a ground state and a spin-polarised core-hole run (48 atoms, 8 k-points): 26 min on 32 vCPUs (Intel Xeon).", "r²SCAN+rVV10 single point (4 atoms, 96 k-points): 8 s on 4 vCPUs (AMD EPYC).", "r²SCAN single point (4 atoms, 96 k-points): 9 s on 4 vCPUs (AMD EPYC).", "r²SCAN ΔSCF core-level binding energy from a ground state and a spin-polarised core-hole run (48 atoms, 8 k-points): 2.2 min on 16 vCPUs (AMD EPYC).", "Together these used 15 vCPU-hours."]}}